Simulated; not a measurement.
{"reaction": "Bi(iPr)3 → Bi(iPr)2 + iPr", "what": "Loss of iPr from triisopropylbismuth as a radical, in the gas", "ligands": {"iPr": "isopropyl"}, "about": "Each species is calculated as one uncharged molecule in vacuum, in its lowest form found, whatever its form in a real solid, liquid or vapour. Molecules are chosen to fill series, and some have never been made.", "series": ["Loss of iPr from M(iPr)3 as a radical, in the gas", "Loss of X from BiX3 as a radical, in the gas", "Loss of iPr from Bi(iPr)Z2 as a radical, in the gas"], "method": {"program": "The DFT code, in Gaussian basis sets, with all electrons and scalar relativity (X2C).", "structures": "Shapes, conformers and spins were searched with the learned potential OrbMol-v2. The lowest few of each spin were then relaxed in PBE0-D3(BJ), which also gave the harmonic vibrations. That used x2c-TZVPPall on C and H, and the energies' basis on other atoms.", "energies": "Single points on those structures, each with a search for lower electronic states, in x2c-TZVPPall (quadruple zeta from K on) with added diffuse functions, and with no counterpoise correction. Open shells are unrestricted, and so is a singlet where that lowers it. Each species has the spin that is lowest in ωB97M-V, which is the main method. ωB97M(2) is a double hybrid.", "CCSD(T)": "On restricted Hartree–Fock orbitals, in x2c-TZVPPall, plus MP2's change on going to x2c-QZVPPall with added diffuse functions. Hf to Hg instead have cc-pwCVTZ-PP and cc-pwCVQZ-PP, with core potentials. The valence is correlated, with any shells just under it, and the rest is frozen. It isn't extrapolated to a complete basis.", "thermal_terms": "An ideal gas at 1 bar, of rigid rotors with PBE0-D3(BJ)'s unscaled harmonic vibrations. The entropy of modes under about 100 cm⁻¹ is damped by Grimme's formula. Only one conformer counts, so entropies and free energies of floppy molecules are rough. All the methods share these terms, and the spin–orbit shift.", "charges_and_bond_orders": "Intrinsic charges and spin populations come from the DFT code's own form of intrinsic atomic orbitals, and bond orders are Wiberg–Mayer indices in similar orbitals.", "spin_orbit_coupling": "Its shift is that of self-consistent two-component PBE0, in a triple-zeta basis with spin–orbit core potentials on heavy atoms. A light degenerate radical has its first-order lowering instead, and a free F, Cl or Br atom has its hydride's shift plus that lowering (an atom's from the DFT code's built-in PBE atom)."}, "check_against_measurements": "This reaction counts as unchecked, as the check had too few cases like it. On 36 measured main-group bond enthalpies (nearly all to H, halogens or alkyls, and none of them to Ga or In), ωB97M-V is off by a mean of 10 kJ/mol (3.1%), and passes the marks that were set beforehand.", "check_of_the_search": "Of 139 random reactions that were searched again, with 2.5 times the effort and other random starts, 0 of 263 species and 2 of 32 saddles came out over 4 kJ/mol lower. The largest fall in a barrier was 41 kJ/mol (13%). The reaction enthalpies moved by a mean of 0.1 kJ/mol (0.04%). That leaves out 1 whose repeat hadn't ended.", "products_less_reactants": {"enthalpy_at_298_K_kJ_per_mol": {"ωB97M-V": 183.9, "PBE0-D3(BJ)": 177.3, "r²SCAN-D4": 160.8, "ωB97M(2)": 193.5, "CCSD(T)": 193.1}, "agreement": "The 5 values agree on its sign. They span 33 kJ/mol, or 18% of ωB97M-V's.", "its_parts_kJ_per_mol": {"ωB97M-V electronic energy": 205.4, "spin–orbit shift": -9.4, "PBE0-D3(BJ) zero-point energy": -15.1, "heating to 298 K": 3.0}, "PBE0-D3(BJ)_entropy_at_298_K_J_per_mol_K": 200, "ωB97M-V_Gibbs_energy_at_1_bar_kJ_per_mol": {"298 K": 124, "500 K": 83, "700 K": 42}, "D3(BJ)_dispersion's_part_of_PBE0's_value_kJ_per_mol": 22.3}, "the_broken_bond_in_PBE0-D3(BJ)": {"ligand": "iPr", "distances_Å": {"Bi–C": 2.286}, "bond_order": 0.89, "relaxed_force_constant_N_per_m": 161, "ligand's_intrinsic_charge_e": -0.2, "ligand's_Bader_charge_e": -0.29, "electronic_energy_to_part_the_unrelaxed_fragments_kJ_per_mol": 232, "their_relaxation_afterwards_kJ_per_mol": {"the rest": -3, "the ligand": -30}}, "ceilings_on_the_rate": {"method": "A rough ceiling, as no path was searched: the equilibrium constant, times the rate at which the two products would rejoin if every collision of hard spheres 5 Å across did so, and at most kT/h. A barrier to rejoining, a change of spin or the need to line up makes the real rate lower, perhaps by powers of ten. It's the forward rate alone, in the high-pressure limit, so a small molecule at a reactor's pressure can be far slower, and a surface far faster. The rates aren't checked against measurements, and an error of 10 kJ/mol changes one 8-fold at 300 °C. The methods share their entropies, whose error can be tenfold too, and isn't in the spread.", "200 °C": {"log10_of_the_rate_per_s": {"ωB97M-V": 0.0, "PBE0-D3(BJ)": 0.8, "r²SCAN-D4": 2.6, "ωB97M(2)": -1.0, "CCSD(T)": -1.0}, "spread_across_methods_in_powers_of_ten": 3.6, "in_ωB97M-V": {"set_by": "the products' parting", "ΔH_kJ_per_mol": 183, "log10_of_the_prefactor_of_exp(−ΔH/RT)_per_s": 20.2}}, "300 °C": {"log10_of_the_rate_per_s": {"ωB97M-V": 3.6, "PBE0-D3(BJ)": 4.1, "r²SCAN-D4": 5.7, "ωB97M(2)": 2.7, "CCSD(T)": 2.7}, "spread_across_methods_in_powers_of_ten": 3.0, "in_ωB97M-V": {"set_by": "the products' parting", "ΔH_kJ_per_mol": 182, "log10_of_the_prefactor_of_exp(−ΔH/RT)_per_s": 20.1}}, "400 °C": {"log10_of_the_rate_per_s": {"ωB97M-V": 6.0, "PBE0-D3(BJ)": 6.5, "r²SCAN-D4": 7.8, "ωB97M(2)": 5.3, "CCSD(T)": 5.3}, "spread_across_methods_in_powers_of_ten": 2.5, "in_ωB97M-V": {"set_by": "the products' parting", "ΔH_kJ_per_mol": 181, "log10_of_the_prefactor_of_exp(−ΔH/RT)_per_s": 20.0}}}, "species": [{"species": "Bi(iPr)3", "name": "triisopropylbismuth", "formula": "C9H21Bi", "spin": "singlet", "starts_relaxed": {"by the learned potential": 36, "by DFT, until clearly higher": 2}, "in_PBE0-D3(BJ)": {"bonds_to_the_centre": [{"ligand": "iPr", "count": 3, "distances_Å": {"Bi–C": 2.286}, "bond_order": 0.89, "relaxed_force_constant_N_per_m": 161, "ligand's_intrinsic_charge_e": -0.2}], "angles_degrees": {"C–Bi–C": [94, 96]}, "centre's_charge_e": {"intrinsic": 0.6, "Bader": 0.85}, "dipole_moment_D": 0.46, "highest_filled_level_eV": -6.1, "orbital_gap_eV": 5.89, "zero_point_energy_kJ_per_mol": 732.8, "entropy_at_298_K_J_per_mol_K": 526, "strongest_harmonic_infrared_bands_[cm⁻¹,km/mol]": [[1173, 60], [3014, 391], [3079, 48], [3084, 98], [3113, 118]], "atoms_Å": "Bi 0.000 0.000 0.000; C -1.189 -0.405 2.868; C -1.502 -0.902 1.469; C -1.507 -2.416 1.408; H -1.922 -0.783 3.591; H -0.205 -0.749 3.198; H -1.192 0.685 2.938; H -2.473 -0.514 1.146; H -0.519 -2.830 1.632; H -2.200 -2.831 2.149; H -1.810 -2.795 0.431; C -1.974 -1.270 -2.181; C -0.531 -1.385 -1.740; C 0.440 -1.184 -2.889; H -2.675 -1.418 -1.356; H -2.207 -2.018 -2.949; H -2.183 -0.290 -2.618; H -0.362 -2.374 -1.303; H 0.250 -1.908 -3.691; H 1.480 -1.306 -2.576; H 0.346 -0.189 -3.330; C -1.591 2.651 0.557; C -1.382 1.707 -0.611; C -0.836 2.426 -1.829; H -2.244 3.484 0.271; H -0.647 3.088 0.898; H -2.055 2.154 1.411; H -2.328 1.220 -0.860; H 0.151 2.855 -1.633; H -1.493 3.255 -2.121; H -0.741 1.766 -2.693"}}, {"species": "Bi(iPr)2", "name": "diisopropylbismuth", "formula": "C6H14Bi", "spin": "doublet", "⟨S²⟩_in_ωB97M-V": 0.754, "starts_relaxed": {"by the learned potential": 32, "by DFT, until clearly higher": 3}, "in_PBE0-D3(BJ)": {"bonds_to_the_centre": [{"ligand": "iPr", "count": 2, "distances_Å": {"Bi–C": 2.283}, "bond_order": 0.91, "relaxed_force_constant_N_per_m": 158, "ligand's_intrinsic_charge_e": -0.19}], "angles_degrees": {"C–Bi–C": [95]}, "centre's_charge_e": {"intrinsic": 0.38, "Bader": 0.56}, "centre's_intrinsic_spin_population": 1.04, "dipole_moment_D": 0.58, "highest_filled_level_eV": -5.34, "orbital_gap_eV": 2.99, "zero_point_energy_kJ_per_mol": 486.7, "entropy_at_298_K_J_per_mol_K": 439, "strongest_harmonic_infrared_bands_[cm⁻¹,km/mol]": [[1171, 53], [1206, 30], [3013, 252], [3081, 91], [3113, 97]], "atoms_Å": "Bi 0.000 0.000 0.000; C -1.609 -1.704 -2.133; C -0.382 -0.813 -2.099; C -0.486 0.341 -3.078; H -1.518 -2.562 -1.465; H -2.509 -1.153 -1.847; H -1.777 -2.093 -3.145; H 0.509 -1.405 -2.325; H 0.410 0.966 -3.076; H -0.629 -0.027 -4.100; H -1.339 0.985 -2.846; C 0.304 -1.884 2.485; C 0.045 -2.052 1.000; C 1.057 -2.969 0.342; H 1.286 -1.438 2.671; H -0.443 -1.249 2.966; H 0.291 -2.854 2.995; H -0.963 -2.447 0.848; H 0.847 -3.129 -0.717; H 2.071 -2.566 0.422; H 1.062 -3.952 0.828"}}, {"species": "iPr", "name": "isopropyl radical", "formula": "C3H7", "smiles": "C[CH]C", "spin": "doublet", "⟨S²⟩_in_ωB97M-V": 0.754}], "run_times": ["search over shapes, conformers and spins, with the learned potential OrbMol-v2, 3 runs (10 to 31 atoms): 12 to 295 s each on 4 vCPUs (AMD EPYC, Intel Xeon).", "PBE0-D3(BJ) relaxations and vibrations, in the DFT code (31 atoms): 428 s on 16 vCPUs (AMD EPYC).", "single points in four functionals, with PBE0's charges and bond orders, in the DFT code (31 atoms): 202 s on 16 vCPUs (AMD EPYC).", "PBE0-D3(BJ) relaxations and vibrations, in the DFT code (21 atoms): 735 s on 8 vCPUs (AMD EPYC).", "single points in four functionals, with PBE0's charges and bond orders, in the DFT code (21 atoms): 158 s on 8 vCPUs (AMD EPYC).", "PBE0-D3(BJ) relaxations and vibrations, in the DFT code (10 atoms): 15 s on 4 vCPUs (AMD EPYC).", "single points in four functionals, with PBE0's charges and bond orders, in the DFT code (10 atoms): 28 s on 4 vCPUs (AMD EPYC).", "PBE0 single points without and with spin–orbit coupling, in the DFT code, 2 runs (21 to 31 atoms): 44 to 77 s each on 8 vCPUs (AMD EPYC).", "CCSD(T) in a triple-zeta basis, and MP2 in a quadruple-zeta one, in the DFT code, 2 runs (21 to 31 atoms): 51 to 60 s each on one H200.", "PBE0 single points without and with spin–orbit coupling, in the DFT code (10 atoms): 13 s on 4 vCPUs (AMD EPYC).", "CCSD(T) in a triple-zeta basis, and MP2 in a quadruple-zeta one, in the DFT code (10 atoms): 24 s on 8 vCPUs (AMD EPYC).", "PBE0-D3(BJ) single points of the two unrelaxed fragments, in the DFT code (21 atoms): 14 s on 8 vCPUs (AMD EPYC)."]}